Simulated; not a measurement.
{"formula": "CaNi2Zn5", "space_group": "Immm", "property": "Bader charges", "method": {"name": "r²SCAN, with Bader's analysis of the density", "program": "our DFT code", "known_error": "In our tests on over 100 crystals, our DFT code's and VASP's mean charges of an element differed by 0.01 e in the median, and by about 0.3 e at most, in perchlorates, where our DFT code's match a calculation with all the electrons."}, "notes": ["Sites are numbered by element in the order of the structure's list, and are given only where an element's atoms differ by 0.05 e or more.", "A Bader charge is not an oxidation state: in a salt it's usually smaller, and in an alloy it also counts how the atoms share the space.", "Our own script averages the atoms' charges, and gives any maximum of the density on a bond between two like atoms of a non-metal or metalloid to those atoms.", "Electrons between the atoms, as in an electride, count as an atom's unless the density has a maximum there."], "values": {"mean_charges_e": {"Ca": 1.4, "Ni": -0.67, "Zn": -0.01}, "charges_of_unlike_sites_e": {"Zn1": 0.03, "Zn2": -0.02}, "mean_basin_volumes_Å3": {"Ca": 14.3, "Ni": 16.3, "Zn": 16.2}}, "structure": {"cell": {"a": 3.868, "b": 7.104, "c": 9.322}, "sites": [["Ca", "2a", 0, 0, 0], ["Ni", "4j", 0.5, 0, 0.25], ["Zn", "2d", 0.5, 0, 0.5], ["Zn", "8l", 0, 0.1842, 0.3393]], "relaxed_in": "r²SCAN", "starting_structure": "a calculated one from the Alexandria database"}, "ground_state": {"method": "r²SCAN", "program": "our DFT code", "energy_above_hull_meV_per_atom": 104, "magnetic_order": "none"}, "run_times": {"this_property": ["Our DFT code, r²SCAN single point with Bader charges (8 atoms, 864 k-points): 47 s on 4 vCPUs (Intel Xeon)."]}}